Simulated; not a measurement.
{"formula": "RbNaTl2Br8", "space_group": "I-4", "property": "electric field gradients and quadrupole couplings", "method": {"name": "r²SCAN+rVV10", "program": "dft", "known_error": "In our tests on 74 crystals, 83 quadrupole couplings of various elements lay typically 10% from the measured ones, and within 25% four times in five, though small ones can be far off."}, "notes": ["The gradients are for atoms at rest. Vzz is the tensor's principal value of largest size. A coupling is the size of eQVzz/h, for the isotope's tabulated quadrupole moment Q (Stone, IAEA, INDC(NDS)-0833, 2021). A site's number counts its element's sites in the structure's order.", "Spin–orbit coupling is left out, which can move the gradients at and beside Tl. In our tests it moved some heavy elements' by next to nothing, and Bi's in Bi₂Se₃ by over half.", "We haven't compared a gradient at Tl1 and Tl2 with measurement, so the known error doesn't cover it.", "The remaining notes are on the crystal's structure and ground state.", "The gap of a halide in r²SCAN+rVV10 is typically 25 to 35% too narrow, by our tests."], "values": {"sites": {"Rb": {"Vzz_1e21_V_per_m2": 0.145, "asymmetry": 0.0, "isotope": "87Rb", "quadrupole_coupling_size_MHz": 0.47, "highest_NQR_line_MHz": 0.235}, "Na": {"Vzz_1e21_V_per_m2": 0.22, "asymmetry": 0.0, "isotope": "23Na", "quadrupole_coupling_size_MHz": 0.545, "highest_NQR_line_MHz": 0.273}, "Tl1": {"Vzz_1e21_V_per_m2": 1.22, "asymmetry": 0.0}, "Tl2": {"Vzz_1e21_V_per_m2": 13.7, "asymmetry": 0.0}, "Br1": {"Vzz_1e21_V_per_m2": 44.8, "asymmetry": 0.04, "Vzz_axis": "towards a neighbouring Tl", "isotope": "79Br", "quadrupole_coupling_size_MHz": 334, "highest_NQR_line_MHz": 167}, "Br2": {"Vzz_1e21_V_per_m2": 44.4, "asymmetry": 0.17, "Vzz_axis": "towards a neighbouring Tl", "isotope": "79Br", "quadrupole_coupling_size_MHz": 331, "highest_NQR_line_MHz": 166}}}, "structure": {"cell": {"a": 7.124, "c": 16.105}, "sites": [["Rb", "2a", 0, 0, 0], ["Na", "2c", 0, 0.5, 0.25], ["Tl", "2b", 0, 0, 0.5], ["Tl", "2d", 0, 0.5, 0.75], ["Br", "8g", 0.1659, 0.25, 0.4077], ["Br", "8g", 0.1817, 0.7611, 0.8308]], "relaxed_in": "r²SCAN+rVV10", "starting_structure": "a calculated one from the Alexandria database"}, "ground_state": {"method": "r²SCAN+rVV10", "program": "dft", "energy_above_hull_meV_per_atom": 23, "magnetic_order": "none"}, "notes_on_the_results": {"notes": ["By Löwdin's projections, Br1's p orbital along the axis of Vzz holds 1.54 electrons, and the two across it 1.93 each on average; Br2's p orbital along the axis of Vzz holds 1.54 electrons, and the two across it 1.93 each on average. These counts move charge from anions to cations, so they compare only between sites with like neighbours, and to about 0.03 electron. In our tests such counts followed large changes of a gradient, but not always those of about 10%."]}, "run_times": {"this_property": ["r²SCAN+rVV10 single point with electric field gradients (12 atoms, 128 k-points): 47 s on 4 vCPUs (Intel Xeon).", "r²SCAN+rVV10 single point (12 atoms, 128 k-points): 47 s on 4 vCPUs (Intel Xeon).", "Together these used 6.3 vCPU-minutes."]}}